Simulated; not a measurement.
{"material": "amorphous SiO₂/largely crystalline HfO₂ with an oxide layer of 75% Ga and 25% Ge", "family": "dipole layers between amorphous silica and largely crystalline hafnia", "design": {"dopant": "Ge", "codopant": "Ga", "share": 75}, "added_cations_1e14_per_cm2": {"Ga": 5.44, "Ge": 1.81}, "method": "Learned potentials made this structure. NEP89 quenched the two films, and PET-MAD relaxed them, and then, with every mass set to 25 u, melted the middle of the stack at 5000 K, held it at 3200 K for 4.5 ps, cooled it to 1400 K in 9 ps and then to 100 K, and relaxed it. r²SCAN at 500 eV (PAW, Γ point, dipole correction) then relaxed it for up to 12 steps, towards 0.12 eV/Å. Atoms tagged 0 stayed where the potentials put them, and those tagged 2 moved as one body. The undoped stacks' and crystalline oxides' values were calculated beforehand in the DFT code, with the same PAW files. A threshold shift is the vacuum step of a blank, which is the same stack with a layer of HfO₂, less this stack's.", "check_against_measurements": "This method missed its check: for six elements, differences between mean shifts were 0.32 V off, where 0.25 was allowed and predicting no change gives 0.44. That supports a large change's direction, and not its size. The other quantities are unchecked. No measured shift was compared for Ga. No measured shift was compared for Ge.", "limits": "There is no silicon channel, gate metal or fixed charge, and the layer was put at the interface by hand. The potentials have no explicit long-range electrostatics. PET-MAD's energies favour large dipoles more than r²SCAN's do, so it probably exaggerates differences between layers. The slab's free faces can set its gap. The melt's height is fixed by an assumed volume for each oxide, which the added thickness mostly repeats.", "note": "This is one small glass. Its step scatters from glass to glass by 0.6 to 1.2 V, depending on the layer, so only the mean of many is a prediction. A state's shares are as the DFT code divides it among the atoms, and another division would give other shares.", "zero_of_the_shifts": "The blank only adds HfO₂ to HfO₂, which should shift nothing, yet its vacuum step lies 0.26 ± 0.05 V from that of the stack with no layer, for an unknown cause. So the zero of these shifts is unsure by about that much, and those from the blank were mostly more negative than the measured ones.", "threshold_shift_of_all_cells_V": {"mean": 0.175, "standard_error": 0.072, "cells": 128, "mean_from_the_stack_with_no_layer": 0.44}, "r2SCAN": {"vacuum_step_hafnia_less_silica_eV": -1.477, "slab_gap_eV": 3.982, "highest_filled_state_shares": {"O": 0.95, "Si": 0.0, "Hf": 0.04, "Ga": 0.01, "Ge": 0.0}, "lowest_empty_state_shares": {"O": 0.56, "Si": 0.03, "Hf": 0.11, "Ga": 0.27, "Ge": 0.02}, "threshold_shift_V": -0.163, "largest_force_left_eV_per_angstrom": 0.066, "dopants": {"Ga": {"effective_coordination_number": 4.0, "oxygen_bond_angstrom": 1.867, "share_of_its_oxygens_on_Si": 0.4, "share_of_its_oxygens_on_Hf": 0.6}, "Ge": {"effective_coordination_number": 3.97, "oxygen_bond_angstrom": 1.757, "share_of_its_oxygens_on_Si": 0.0, "share_of_its_oxygens_on_Hf": 1.0}}, "Si_O_Si_bridges": 42, "oxygens_on_one_Si": 12, "O_O_bonds": 0}, "HSE06_on_that_structure": {"vacuum_step_hafnia_less_silica_eV": -1.567, "slab_gap_eV": 5.102}, "structure_from_the_learned_potentials": {"cell_angstrom": [10.5, 10.5, 29.0], "elements": "O O Si O Si O Si O O O O Si O Si O O Si O O O O O O Si O O O O Si O O O Si Si Si O O Si O O Si O Si O O Si Si O O Si O Si Si O Si Si O O O O O O O O O O O Si O O Si Si O O Hf Hf O O O Hf Hf O O O O Hf Hf O Hf O Hf Hf O O O O O O O Hf Hf O O O O O O O O O Hf Hf O O O Hf Hf O O Hf O Hf O O O O Hf O Hf Hf O Hf Hf O O O O O Hf O Hf O O O Ga Ga O O O O Ga O Ga O O O O O Ga Ga O Ge Ge O O", "tags": "000011001110110101010000001100001000010110110011101011110100011001001010111221221112122122212111212211112111122112121222212221112221122212121221111111111111111111111", "positions_angstrom": [[2.664, 7.051, 7.643], [5.564, 3.476, 8.114], [6.219, 0.589, 7.144], [2.446, 10.055, 9.054], [5.198, 2.557, 11.526], [6.198, 10.351, 13.458], [6.163, 3.412, 6.613], [1.375, 8.033, 5.61], [5.29, 3.268, 12.939], [6.542, 6.555, 10.148], [10.17, 6.322, 12.312], [8.824, 4.387, 7.432], [4.734, 6.039, 12.238], [5.902, 10.079, 11.894], [7.292, 1.156, 8.256], [2.056, 5.116, 11.523], [5.41, 6.345, 6.12], [3.79, 7.131, 9.993], [6.736, 7.254, 5.811], [9.984, 8.891, 12.194], [0.376, 8.959, 7.861], [8.032, 5.595, 8.111], [9.531, 3.603, 8.672], [0.558, 3.048, 8.694], [3.46, 4.846, 8.692], [6.916, 9.828, 6.41], [6.44, 2.404, 10.529], [6.98, 10.454, 10.743], [0.179, 8.973, 6.263], [4.008, 6.889, 5.426], [3.392, 2.081, 8.714], [5.607, 4.732, 5.796], [1.503, 3.649, 11.597], [7.649, 8.38, 6.602], [3.836, 6.4, 8.57], [9.908, 4.815, 6.291], [5.872, 1.86, 6.147], [0.259, 10.303, 11.932], [5.21, 6.528, 7.719], [0.99, 7.92, 10.268], [9.275, 2.373, 11.934], [7.77, 8.082, 8.212], [6.048, 6.87, 11.678], [9.045, 7.144, 10.196], [9.162, 8.438, 5.964], [3.307, 0.58, 8.092], [7.834, 6.811, 9.19], [7.242, 6.322, 12.631], [9.903, 1.029, 12.59], [0.934, 4.253, 6.186], [2.405, 2.76, 12.62], [4.21, 3.451, 8.978], [7.432, 1.306, 9.895], [4.666, 0.882, 11.75], [1.033, 9.295, 9.317], [5.198, 10.25, 14.749], [0.987, 2.714, 5.564], [4.235, 3.439, 10.598], [1.383, 4.032, 7.715], [1.86, 5.415, 5.552], [4.829, 0.07, 7.84], [1.251, 2.958, 10.134], [8.863, 1.832, 10.436], [2.594, 0.757, 6.637], [7.766, 3.491, 6.632], [9.615, 3.593, 17.406], [0.278, 0.039, 5.756], [2.464, 6.873, 6.023], [5.647, 8.486, 11.762], [0.528, 1.597, 7.946], [10.2, 7.547, 11.277], [1.073, 1.298, 6.416], [7.106, 1.778, 18.101], [10.409, 3.6, 12.107], [8.784, 5.196, 19.354], [2.485, 8.665, 23.153], [1.015, 8.668, 21.76], [9.679, 6.112, 17.561], [8.985, 8.676, 21.553], [2.487, 1.663, 23.153], [8.749, 8.745, 19.405], [2.53, 3.028, 19.473], [9.984, 10.436, 19.968], [1.339, 10.416, 23.574], [7.822, 3.454, 19.902], [2.486, 5.161, 23.151], [10.403, 3.414, 22.038], [4.34, 3.827, 15.392], [7.74, 5.166, 23.137], [3.784, 6.914, 23.523], [5.149, 6.915, 22.047], [8.75, 1.587, 19.501], [3.783, 10.414, 23.528], [2.315, 2.93, 16.645], [2.064, 7.042, 16.537], [4.992, 3.429, 19.802], [8.986, 1.665, 21.555], [7.521, 10.397, 19.602], [1.018, 5.164, 21.754], [5.147, 10.415, 22.05], [3.311, 5.043, 19.461], [4.922, 6.901, 19.938], [4.662, 0.0, 19.827], [3.496, 6.031, 14.633], [3.732, 8.669, 21.567], [7.028, 5.075, 18.023], [7.253, 8.594, 17.912], [4.26, 5.458, 17.782], [10.285, 3.258, 19.866], [6.261, 8.666, 21.754], [5.15, 3.414, 22.047], [2.601, 8.015, 14.759], [7.654, 6.883, 19.681], [6.263, 1.663, 21.761], [10.097, 8.752, 17.771], [10.404, 6.915, 22.036], [0.928, 7.1, 18.238], [9.036, 6.918, 23.505], [6.593, 10.413, 23.572], [7.738, 8.666, 23.139], [8.989, 5.167, 21.552], [3.579, 8.6, 19.482], [1.339, 3.415, 23.574], [9.034, 10.418, 23.516], [3.735, 1.662, 21.567], [1.604, 5.018, 18.198], [8.764, 5.125, 13.035], [4.349, 8.893, 14.732], [7.741, 1.664, 23.143], [10.401, 10.418, 22.04], [3.783, 3.411, 23.523], [6.059, 10.382, 18.057], [0.953, 2.952, 18.154], [6.263, 5.166, 21.753], [6.594, 3.419, 23.568], [1.342, 6.912, 23.569], [4.792, 8.584, 17.942], [9.034, 3.417, 23.508], [6.118, 6.922, 18.326], [3.735, 5.161, 21.567], [2.756, 5.027, 16.247], [1.017, 1.666, 21.758], [6.595, 6.917, 23.567], [1.496, 9.593, 15.709], [6.463, 3.422, 18.639], [4.489, 4.734, 13.701], [2.28, 7.695, 12.883], [6.029, 0.049, 16.06], [0.334, 1.062, 17.719], [4.42, 1.405, 17.716], [2.992, 1.096, 12.945], [1.754, 10.375, 12.564], [3.925, 1.804, 19.546], [0.866, 4.87, 15.468], [8.666, 5.136, 14.979], [10.167, 6.926, 19.902], [8.117, 3.23, 12.643], [0.275, 10.37, 10.291], [2.975, 6.673, 11.562], [3.905, 2.171, 16.101], [3.99, 0.968, 14.589], [0.849, 9.944, 17.278], [9.824, 4.913, 16.242], [1.955, 9.206, 18.498], [2.413, 6.91, 19.643]]}, "structure_after_r2SCAN": {"cell_angstrom": [10.5, 10.5, 29.0], "elements": "O O Si O Si O Si O O O O Si O Si O O Si O O O O O O Si O O O O Si O O O Si Si Si O O Si O O Si O Si O O Si Si O O Si O Si Si O Si Si O O O O O O O O O O O Si O O Si Si O O Hf Hf O O O Hf Hf O O O O Hf Hf O Hf O Hf Hf O O O O O O O Hf Hf O O O O O O O O O Hf Hf O O O Hf Hf O O Hf O Hf O O O O Hf O Hf Hf O Hf Hf O O O O O Hf O Hf O O O Ga Ga O O O O Ga O Ga O O O O O Ga Ga O Ge Ge O O", "tags": "000011001110110101010000001100001000010110110011101011110100011001001010111221221112122122212111212211112111122112121222212221112221122212121221111111111111111111111", "positions_angstrom": [[2.664, 7.051, 7.643], [5.564, 3.476, 8.114], [6.219, 0.589, 7.144], [2.446, 10.055, 9.054], [5.263, 2.432, 11.447], [6.392, 10.278, 13.294], [6.163, 3.412, 6.613], [1.375, 8.033, 5.61], [5.399, 3.088, 12.875], [6.592, 6.479, 10.115], [10.269, 6.195, 12.185], [8.824, 4.387, 7.432], [4.844, 5.921, 12.154], [6.002, 9.984, 11.762], [7.292, 1.156, 8.256], [2.184, 4.98, 11.605], [5.41, 6.345, 6.12], [3.807, 7.121, 9.989], [6.736, 7.254, 5.811], [10.043, 8.78, 12.195], [0.376, 8.959, 7.861], [8.032, 5.595, 8.111], [9.531, 3.603, 8.672], [0.558, 3.048, 8.694], [3.46, 4.846, 8.692], [6.916, 9.828, 6.41], [6.521, 2.331, 10.484], [7.082, 10.357, 10.627], [0.179, 8.973, 6.263], [4.008, 6.889, 5.426], [3.392, 2.081, 8.714], [5.607, 4.732, 5.796], [1.578, 3.535, 11.608], [7.649, 8.38, 6.602], [3.836, 6.4, 8.57], [9.908, 4.815, 6.291], [5.872, 1.86, 6.147], [0.3, 10.198, 11.929], [5.21, 6.528, 7.719], [1.038, 7.874, 10.221], [9.347, 2.267, 11.925], [7.77, 8.082, 8.212], [6.136, 6.794, 11.642], [9.083, 7.137, 10.161], [9.162, 8.438, 5.964], [3.307, 0.58, 8.092], [7.865, 6.807, 9.173], [7.335, 6.251, 12.596], [9.938, 0.918, 12.593], [0.934, 4.253, 6.186], [2.486, 2.576, 12.553], [4.21, 3.451, 8.978], [7.525, 1.248, 9.862], [4.742, 0.751, 11.627], [1.051, 9.265, 9.307], [5.406, 10.078, 14.578], [0.987, 2.714, 5.564], [4.307, 3.384, 10.587], [1.383, 4.032, 7.715], [1.86, 5.415, 5.552], [4.829, 0.07, 7.84], [1.271, 2.939, 10.118], [8.955, 1.766, 10.409], [2.594, 0.757, 6.637], [7.766, 3.491, 6.632], [9.828, 3.364, 17.222], [0.278, 0.039, 5.756], [2.464, 6.873, 6.023], [5.719, 8.399, 11.684], [0.528, 1.597, 7.946], [10.265, 7.477, 11.227], [1.073, 1.298, 6.416], [7.378, 1.442, 17.881], [10.491, 3.478, 12.141], [9.024, 4.862, 19.13], [2.748, 8.34, 22.921], [1.277, 8.344, 21.528], [9.897, 5.866, 17.374], [9.248, 8.352, 21.32], [2.75, 1.339, 22.921], [8.973, 8.413, 19.184], [2.769, 2.735, 19.247], [10.235, 10.091, 19.744], [1.602, 10.092, 23.342], [8.074, 3.119, 19.674], [2.749, 4.837, 22.919], [10.665, 3.09, 21.806], [4.532, 3.643, 15.247], [8.002, 4.842, 22.905], [4.047, 6.589, 23.291], [5.412, 6.591, 21.815], [9.027, 1.246, 19.261], [4.045, 10.09, 23.296], [2.511, 2.677, 16.428], [2.264, 6.813, 16.382], [5.245, 3.122, 19.571], [9.248, 1.341, 21.323], [7.77, 10.075, 19.391], [1.28, 4.839, 21.522], [5.41, 10.091, 21.818], [3.553, 4.756, 19.251], [5.168, 6.586, 19.704], [4.921, -0.312, 19.59], [3.708, 5.877, 14.518], [3.994, 8.345, 21.335], [7.255, 4.741, 17.796], [7.492, 8.284, 17.688], [4.466, 5.192, 17.571], [10.535, 2.963, 19.653], [6.524, 8.342, 21.522], [5.413, 3.09, 21.815], [2.828, 7.851, 14.67], [7.881, 6.553, 19.451], [6.526, 1.339, 21.529], [10.333, 8.474, 17.559], [10.667, 6.591, 21.804], [1.149, 6.832, 18.061], [9.299, 6.594, 23.273], [6.856, 10.089, 23.34], [8.001, 8.342, 22.907], [9.252, 4.843, 21.32], [3.828, 8.294, 19.254], [1.602, 3.091, 23.342], [9.297, 10.094, 23.284], [3.998, 1.338, 21.335], [1.825, 4.751, 18.001], [8.857, 5.022, 12.925], [4.591, 8.705, 14.518], [8.004, 1.34, 22.911], [10.664, 10.094, 21.808], [4.046, 3.086, 23.291], [6.311, 10.066, 17.85], [1.174, 2.704, 17.945], [6.526, 4.842, 21.521], [6.857, 3.094, 23.336], [1.604, 6.588, 23.336], [5.025, 8.27, 17.704], [9.297, 3.092, 23.276], [6.361, 6.593, 18.088], [3.998, 4.837, 21.335], [2.935, 4.797, 16.065], [1.28, 1.342, 21.526], [6.858, 6.593, 23.335], [1.754, 9.424, 15.586], [6.721, 3.078, 18.41], [4.672, 4.592, 13.58], [2.371, 7.59, 12.833], [6.266, -0.18, 15.875], [0.489, 0.813, 17.57], [4.662, 1.155, 17.523], [3.094, 0.924, 12.867], [1.811, 10.251, 12.511], [4.163, 1.509, 19.336], [1.046, 4.636, 15.266], [8.807, 4.985, 14.86], [10.394, 6.614, 19.696], [8.176, 3.139, 12.586], [0.268, 10.303, 10.292], [3.064, 6.55, 11.542], [4.136, 1.97, 15.944], [4.172, 0.766, 14.45], [1.065, 9.706, 17.149], [10.014, 4.684, 16.052], [2.192, 8.979, 18.348], [2.654, 6.625, 19.432]]}, "run_times": ["melt and quench of 2 cells with the learned potential PET-MAD, 64 runs (165 atoms): 2,608 to 5,691 s each on 4 vCPUs (AMD EPYC, Intel Xeon).", "r²SCAN relaxation, 128 runs (165 atoms): 103 to 816 s each on 16 vCPUs (AMD EPYC, Intel Xeon).", "HSE06 single point, 4 runs (165 atoms): 396 to 759 s each on 16 vCPUs (AMD EPYC)."]}